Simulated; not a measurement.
{"formula": "Y(SH)2Cl", "space_group": "P2_1/m", "property": "Bader charges", "method": {"name": "r²SCAN+rVV10, with Bader's analysis of the density", "program": "our DFT code", "known_error": "In our tests on over 100 crystals, our DFT code's and VASP's mean charges of an element differed by 0.01 e in the median, and by about 0.3 e at most, in perchlorates, where our DFT code's match a calculation with all the electrons."}, "notes": ["A Bader charge is not an oxidation state: in a salt it's usually smaller, and in an alloy it also counts how the atoms share the space.", "Our own script averages the atoms' charges, and gives any maximum of the density on a bond between two like atoms of a non-metal or metalloid to those atoms.", "The remaining notes are on the crystal's structure and ground state.", "The gap in r²SCAN+rVV10 is typically 20 to 30% too narrow, by our tests."], "structure": {"cell": {"a": 7.347, "b": 3.87, "c": 7.928, "beta": 102.98}, "sites": [["Y", "2e", 0.1304, 0.25, 0.2734], ["H", "2e", 0.2758, 0.25, 0.8475], ["H", "2e", 0.6486, 0.25, 0.3737], ["S", "2e", 0.1151, 0.25, 0.902], ["S", "2e", 0.8294, 0.25, 0.4577], ["Cl", "2e", 0.6138, 0.25, 0.7694]], "relaxed_in": "r²SCAN+rVV10", "starting_structure": "a calculated one, made by putting other elements into a structure from the Materials Project or the Crystallography Open Database and relaxing it with the learned potential PET-OMat"}, "values": {"mean_charges_e": {"Y": 2.08, "H": 0.02, "S": -0.68, "Cl": -0.76}, "mean_basin_volumes_Å3": {"Y": 14.3, "H": 6.5, "S": 24.8, "Cl": 31.8}}, "ground_state": {"method": "r²SCAN+rVV10", "program": "our DFT code", "energy_above_hull_meV_per_atom": 10, "magnetic_order": "none"}, "run_times": {"this_property": ["Our DFT code, r²SCAN+rVV10 single point with Bader charges (12 atoms, 180 k-points): 13 s on 16 vCPUs (Intel Xeon)."]}}